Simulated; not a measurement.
{"formula": "Sn3O4", "space_group": "P4_2/mbc", "property": "refractive index and optical absorption", "method": {"name": "r²SCAN by independent particles, moved to HSE06's gap, without excitons, local fields, phonons or spin–orbit coupling", "program": "dft", "known_error": "In our tests on 54 crystals with direct gaps over 1.2 eV, it missed the refractive index measured below the gap by 3% on average, while Abbe numbers were about a quarter too high, and absorption near the edge was often only half the measured."}, "notes": ["The onsets share the error of HSE06's gap. In our tests on 31 oxides and halides of Zn, Cd, Ga, In, Ge, Sn or Sb, HSE06's gap was nearly always narrower than the measured one, by 0.55 eV on average.", "The remaining notes are on the crystal's structure and ground state.", "The gap in r²SCAN is typically 20 to 30% too narrow, by our tests."], "structure": {"cell": {"a": 8.678, "c": 6.222}, "sites": [["Sn", "4d", 0, 0.5, 0.25], ["Sn", "8h", 0.1482, 0.1657, 0], ["O", "8g", 0.3314, 0.8314, 0.25], ["O", "8h", 0.1002, 0.6246, 0]], "relaxed_in": "r²SCAN", "starting_structure": "a guess, made by putting other elements into another crystal's structure, and relaxing or resizing it with learned potentials"}, "values": {"refractive_index_at_long_wavelengths": 2.23, "electronic_permittivity": 4.97, "refractive_index_at_589_nm": 2.4, "refractive_index_at_589_nm_by_polarisation": {"across c": 2.39, "along c": 2.42}, "birefringence_at_long_wavelengths": 0.048, "birefringence_at_589_nm": 0.034, "abbe_number": null, "onset_of_direct_absorption_at_1_per_μm_eV": 2.46, "onset_above_band_gap_eV": 0.1, "onset_of_direct_absorption_at_10_per_μm_eV": 3.09, "direct_absorption_at_589_nm_per_μm": 0, "efficiency_of_an_ideal_solar_cell_0.5_μm_thick_by_direct_absorption_percent": 12.4}, "ground_state": {"method": "r²SCAN", "program": "dft", "energy_above_hull_meV_per_atom": 38, "magnetic_order": "none"}, "notes_on_the_results": {"notes": ["Every transition is moved up by 0.50 eV, which makes the least direct gap 2.43 eV, as in HSE06. The band gap in HSE06 is 2.35 eV, and without phonons nothing is absorbed between the two.", "The transition across r²SCAN's least direct gap, at Γ, is allowed: its Kane energy 2|p|²/m is 2.88 eV, as a mean over polarisations (4.3 across c and 0.00 along c). That is summed over the 2 transitions within about 0.03 eV of the lowest.", "Some polarisation reaches 1 per μm at 2.44 eV, and at 2.84 eV all of them do, a spread of 0.40 eV. By axis, it is first reached at 2.44 eV across c and 2.84 eV along c.", "Up to 9 eV, the mean ε₂, smoothed, has peaks of 6.7 at 4.3 eV, 5.0 at 5.4 eV and 4.6 at 6.8 eV.", "The mean index rises by 0.2065 from 656 to 486 nm, for an Abbe number of 6.8, which doesn't count, since the crystal absorbs at or near those wavelengths.", "Sunlight (AM1.5G) offers 8.2 mA/cm² above the band gap of 2.35 eV, of which a film 500 nm thick on a mirror, with no reflection at its front, absorbs 6.6 by direct transitions. With only the radiative loss of a perfect absorber with that gap, a film's efficiency would be 12.4%."]}, "run_times": {"this_property": ["HSE06 single point with band energies (28 atoms, 36 k-points, bands at 3 k-points): 55 s on 16 vCPUs (AMD EPYC).", "r²SCAN single point with independent-particle optics, 2 runs (28 atoms, 54 k-points): 33 s (1 k-point for the optics, 42 empty bands) and 13 min (95 empty bands) on 4 vCPUs (AMD EPYC).", "Together these used 69 vCPU-minutes."]}}